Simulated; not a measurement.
{"formula": "TaV2Ge6", "space_group": "C222", "property": "relaxed structure and formation energy", "method": {"name": "r²SCAN", "program": "dft", "known_error": "On magnetic metals in our tests, it missed measured formation enthalpies by 0.08 eV per atom and volumes by 2% on average. Its competing phases and elements may have used any of our builds. Put on one zero, their energies agreed within 0.13 meV per atom in nine of ten, but about one magnetic run in fifty ended in another state."}, "notes": ["A learned potential took the relaxation's first steps, and DFT finished it. No distortion of lower symmetry was looked for, except any that an order of spins or orbitals brings, so the crystal may be unstable against one.", "The values with spin–orbit coupling rest on a further run, with no atom moved and the spins started along c. All the others leave it out.", "The hull is built from a list of measured and predicted phases of these elements, in the same method. Most of those were relaxed by a learned potential and then loosely by DFT, which in a few left the potential's cell as it was.", "In our tests the cohesive energies of 22 transition metals missed by 0.4 eV per atom on average, and a compound carries its elements' errors in proportion.", "The states at the Fermi level are averaged over about 0.1 eV.", "A label such as Ge1 counts that element's sites, in the structure's order.", "The formation energy is relative to bcc Ta, bcc V and diamond Ge.", "Our list of phases has no other structure of this formula, so none was compared."], "caution": "Some of these results are doubtful; see the notes after them.", "structure": {"cell": {"a": 4.87, "b": 8.374, "c": 6.633}, "sites": [["Ta", "2a", 0, 0, 0], ["V", "4k", 0.25, 0.25, 0.6697], ["Ge", "4g", 0, 0.3348, 0], ["Ge", "8l", 0.2447, 0.4144, 0.339]], "relaxed_in": "r²SCAN", "before_relaxation": {"source": "a calculated one from the Alexandria database", "space_group": "C222", "cell": {"a": 4.902, "b": 8.442, "c": 6.686}, "sites": [["Ta", "2a", 0, 0, 0], ["V", "4k", 0.25, 0.25, 0.6699], ["Ge", "4g", 0, 0.3346, 0], ["Ge", "8l", 0.2462, 0.414, 0.3394]]}}, "values": {"formation_energy_eV_per_atom": -0.141, "energy_above_hull_meV_per_atom": 92, "cohesive_energy_eV_per_atom": 4.65, "band_gap_eV": 0.0, "states_at_fermi_level_per_eV_per_atom": 0.38, "unenhanced_sommerfeld_coefficient_mJ_per_K2_per_mol_of_atoms": 0.89, "density_g_per_cm3": 8.82, "volume_Å3_per_atom": 15.03, "magnetic_order": "ferromagnetic", "kind_of_order_is_decided_in_this_method": false, "net_moment_μB_per_formula_unit": 0.86, "formation_energy_with_spin_orbit_eV_per_atom": -0.14, "band_gap_with_spin_orbit_eV": 0.0, "states_at_fermi_level_with_spin_orbit_per_eV_per_atom": 0.38, "dimensions_of_bonding": 3, "is_polar": false, "nearest_neighbours_Å": {"Ge–Ge": 2.57, "V–Ge": 2.59, "Ta–Ge": 2.67}, "neighbours": {"Ta": "10 Ge (4 at 2.67 and 6 at 2.80 Å) and 4 V at 3.27 Å", "V": "10 Ge at 2.59 to 2.82 Å, 2 Ta at 3.27 Å and 2 V at 3.32 Å", "Ge1": "2 V at 2.61 Å, 5 Ge (2 at 2.63, 1 at 2.77 and 2 at 2.82 Å) and 3 Ta at 2.80 Å", "Ge2": "5 Ge at 2.57 to 2.87 Å, 4 V at 2.59 to 2.82 Å and 1 Ta at 2.67 Å"}, "lowest_mixture_of_other_formulas": [{"formula": "Ge", "share_of_atoms": 0.489}, {"formula": "TaVGe", "space_group": "Pnma", "share_of_atoms": 0.333, "formation_energy_eV_per_atom": -0.473, "structure_is_by_analogy": true}, {"formula": "V5Ge3", "space_group": "I4/mcm", "share_of_atoms": 0.178, "formation_energy_eV_per_atom": -0.422, "structure_is_from": "the Materials Project"}], "energy_above_that_mixture_meV_per_atom": 92}, "notes_on_the_results": {"notes": ["The magnetic order is undecided, since the lowest states are too close to rank with confidence. DFT often gives a metal weak moments that the real one lacks, so this one's may not be real."]}, "run_times": {"relaxation_and_ground_state": ["The learned potential PET-OMat, first guess at the structure, which DFT may not use (9 atoms): 10 s on 4 vCPUs (AMD EPYC).", "r²SCAN single point, 5 runs (9 atoms): from 17 s (240 k-points, light settings) to 39 s (288 k-points, spin-polarised, light settings) on 4 vCPUs, summing to 2.0 min.", "r²SCAN single point, 5 runs (spin-polarised): from 23 s (9 atoms, 600 k-points) to 68 s (18 atoms, 300 k-points) on 16 vCPUs (AMD EPYC), summing to 3.2 min.", "r²SCAN relaxation, 2 runs (spin-polarised): 19 s (9 atoms, 288 k-points, 6 steps) and 2.1 min (18 atoms, 300 k-points, 5 steps) on 16 vCPUs (AMD EPYC).", "r²SCAN single point (9 atoms, 240 k-points, spin-polarised, light settings): 2.6 min on 4 vCPUs (AMD EPYC).", "r²SCAN single point, 4 runs (18 atoms, spin-polarised, light settings): from 58 s (120 k-points) to 70 s (144 k-points) on 16 vCPUs (AMD EPYC), summing to 4.3 min.", "r²SCAN single point with band energies (9 atoms, 600 k-points, bands at 277 k-points, spin-polarised): 40 s on 16 vCPUs (AMD EPYC).", "r²SCAN single point with density of states (9 atoms, 180 k-points, 1,440-point k-mesh for the density of states, spin-polarised): 40 s on 16 vCPUs (Intel Xeon).", "r²SCAN+SOC single point with density of states (9 atoms, 180 k-points, 1,440-point k-mesh for the density of states): 66 s on 16 vCPUs (AMD EPYC).", "Together these used 3.6 vCPU-hours."]}}